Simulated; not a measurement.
{"formula": "PdSe2", "space_group": "Pbca", "property": "shifts of the vibrations at Γ with pressure", "method": {"name": "harmonic modes at Γ, from force constants by displacements in r²SCAN+rVV10, in cells with 2% less and more volume, with the shape and atoms relaxed", "program": "The DFT code, with our own scripts for the modes and their slopes", "known_error": "In our only test on a metal, Sb, the slope was nearly twice the measured one, while in 14 insulators without moments, half of 62 measured slopes, all under 10 cm⁻¹ per GPa, were met within 0.4."}, "notes": ["A Grüneisen parameter is −d ln ν/d ln V, and a slope is that times the frequency over the bulk modulus, both at zero pressure and 0 K.", "Under 50 cm⁻¹ neither a Grüneisen parameter nor a slope counts as a value, since a small error in the forces can change them much.", "In our tests, two codes' Grüneisen parameters differed by up to 0.15 for lines above 170 cm⁻¹, and mostly by up to 0.4 for those from 90 to 150, and none under 90 was compared. For a line near 90 cm⁻¹ that pressure softens fast, they were −5.9 and −4.4.", "The k-points can move a metal's low modes far: in our tests a denser mesh raised one by half in one metal, and made a large imaginary one real in another.", "The remaining notes are on the crystal's structure and ground state.", "A real form can lie above another if it is made at high pressure or temperature. DFT can also misrank two forms, as r²SCAN puts rutile above anatase, and hcp Co above bcc."], "caution": "Some of these results are doubtful; see the notes after them.", "structure": {"cell": {"a": 5.772, "b": 5.898, "c": 7.707}, "sites": [["Pd", "4a", 0, 0, 0], ["Se", "8c", 0.1116, 0.1186, 0.4063]], "relaxed_in": "r²SCAN+rVV10", "starting_structure": "a measured one from the Crystallography Open Database"}, "values": {"highest_mode_slope_cm-1_per_GPa": 1.1, "highest_mode_gruneisen_parameter": 0.12, "least_gruneisen_parameter_of_modes_from_50_cm-1": -1.8, "modes": [{"frequency_cm-1": 72, "symmetry": "B3u", "allowed_in": "infrared", "gruneisen_parameter": -1.8, "slope_cm-1_per_GPa": -4.4, "kinetic_energy_and_motion": "Pd 94%"}, {"frequency_cm-1": 142, "symmetry": "Ag", "allowed_in": "Raman", "gruneisen_parameter": -0.2, "slope_cm-1_per_GPa": -1.2, "kinetic_energy_and_motion": "Se 100%"}, {"frequency_cm-1": 201, "symmetry": "B3g", "allowed_in": "Raman", "gruneisen_parameter": -0.14, "slope_cm-1_per_GPa": -0.9, "kinetic_energy_and_motion": "Se 100%; stretches Pd–Se"}, {"frequency_cm-1": 202, "symmetry": "Ag", "allowed_in": "Raman", "gruneisen_parameter": -0.11, "slope_cm-1_per_GPa": -0.8, "kinetic_energy_and_motion": "Se 100%; stretches Pd–Se"}, {"frequency_cm-1": 220, "symmetry": "B2g", "allowed_in": "Raman", "gruneisen_parameter": -0.01, "slope_cm-1_per_GPa": -0.1, "kinetic_energy_and_motion": "Se 100%; stretches Pd–Se"}, {"frequency_cm-1": 222, "symmetry": "B1g", "allowed_in": "Raman", "gruneisen_parameter": 0.07, "slope_cm-1_per_GPa": 0.5, "kinetic_energy_and_motion": "Se 100%; stretches Pd–Se"}, {"frequency_cm-1": 254, "symmetry": "B3g", "allowed_in": "Raman", "gruneisen_parameter": 0.13, "slope_cm-1_per_GPa": 1.2, "kinetic_energy_and_motion": "Se 100%; stretches Se–Se"}, {"frequency_cm-1": 255, "symmetry": "Ag", "allowed_in": "Raman", "gruneisen_parameter": 0.0, "slope_cm-1_per_GPa": 0.0, "kinetic_energy_and_motion": "Se 100%; stretches Se–Se"}, {"frequency_cm-1": 266, "symmetry": "B2g", "allowed_in": "Raman", "gruneisen_parameter": 0.14, "slope_cm-1_per_GPa": 1.3, "kinetic_energy_and_motion": "Se 100%; stretches Se–Se"}, {"frequency_cm-1": 267, "symmetry": "B1g", "allowed_in": "Raman", "gruneisen_parameter": 0.12, "slope_cm-1_per_GPa": 1.1, "kinetic_energy_and_motion": "Se 100%; stretches Se–Se"}], "other_modes_as_cm-1_and_gruneisen_parameter": [[71, -1.5], [98, 0.1], [100, -0.1], [115, -1.1], [119, -0.4], [125, -0.4], [125, -0.6], [132, -0.4], [133, -0.3], [144, -0.2], [145, -0.1], [149, 0.4], [208, 0.09], [209, 0.06], [219, 0.03], [220, 0.06], [244, -0.07], [247, 0.09], [249, -0.04], [251, 0.05]], "bulk_modulus_GPa": 29, "percent_change_of_axes_for_1_percent_of_volume": {"a": -0.04, "b": 0.03, "c": 1.01}}, "ground_state": {"method": "r²SCAN+rVV10", "program": "dft", "energy_above_hull_meV_per_atom": 9, "magnetic_order": "none"}, "notes_on_the_results": {"notes": ["If it's really a metal, free electrons largely hide the infrared lines.", "A separate calculation of its harmonic spectrum, by frozen waves, found no imaginary mode at its own wavevectors.", "The remaining notes are on the crystal's structure and ground state.", "The crystal lies 9 meV per atom above another structure of this formula, one built by analogy with a form of PtSe₂, in space group P-3m1.", "The ground state's bands, in r²SCAN+rVV10, touch or overlap only slightly, and that functional can close a real gap."]}, "run_times": {"this_property": ["r²SCAN+rVV10 relaxation in a fixed cell, 8 runs (12 atoms, 350 k-points): from 14 s (1 step) to 57 s (2 steps) on 16 vCPUs, summing to 4.0 min.", "r²SCAN+rVV10 finite-difference Γ-point phonons with their ground state, 3 runs (12 atoms, 350 k-points): 4.2 to 11 min each on 16 vCPUs, summing to 25 min.", "Together these used 7.8 vCPU-hours."]}}